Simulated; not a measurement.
{"formula": "InAl4Sb5", "space_group": "Imm2", "property": "point defect", "of": {"defect": "Si on Al's site", "site": ["Al", "4d", 0, 0.3975, 0.9989]}, "method": {"name": "DD-RSH-CAM supercell at one k-point, with the atoms held where r²SCAN+rVV10 left them after a search in PBEsol, and corrected for its size", "program": "Our DFT code for the hybrid's energies, with VASP 6.6.1 for the search and the defect's orbitals, our DFT code for the band gap and the permittivities, and pydefect 0.10.1 for the correction", "known_error": "Seventeen donors' levels were 0.19 eV from measured ones on average, but the six deeper than 0.1 eV were 0.4 off and the worst 1.7. Those checks against measurement, and any on this hybrid's levels in the notes, took its energies from VASP, and weren't repeated with our DFT code's, which are used here."}, "notes": ["Only the nearest neighbours are listed, so longer bonds may be left out.", "The remaining notes are on the crystal's structure and ground state.", "The gap in r²SCAN+rVV10 is typically 20 to 30% too narrow, by our tests.", "With spin–orbit coupling a gap in r²SCAN+rVV10 is usually too narrow, so it needn't be nearer the real one than the gap without."], "structure": {"cell": {"a": 4.401, "b": 22.021, "c": 6.23}, "sites": [["In", "2a", 0, 0, 0], ["Al", "4d", 0, 0.2021, 0.0005], ["Al", "4d", 0, 0.3975, 0.9989], ["Sb", "2b", 0, 0.5, 0.2244], ["Sb", "4d", 0, 0.1053, 0.2564], ["Sb", "4d", 0, 0.3, 0.2548]], "relaxed_in": "r²SCAN+rVV10", "starting_structure": "a calculated one, made by putting other elements into a structure from the Materials Project or the Crystallography Open Database and relaxing it with the learned potential PET-OMat"}, "values": {"host_band_gap_eV": 1.62, "stable_charges": [1, -1], "further_charges_may_be_stable": true, "transition_levels": [{"charges": "+1/-1", "above_valence_band_eV": 1.36, "below_conduction_band_eV": 0.26}]}, "ground_state": {"method": "r²SCAN+rVV10", "program": "our DFT code", "energy_above_hull_meV_per_atom": 3, "magnetic_order": "none"}, "notes_on_the_results": {"notes": ["Charges from +1 to −3 were calculated, in a supercell of 50 atoms whose images lie 10.8 Å apart. There, at one mean-value k-point, away from Γ, VASP relaxed 20 defect structures with PBEsol, and then, with r²SCAN+rVV10, the best at each charge that the defect held. A relaxation stops, often at its first step in the second functional, once it is predicted to gain under 4 meV more in the first or 8 meV in the second, and that gain is counted. One that runs out of steps may have up to 50 meV left. The size correction (after Kumagai and Oba) uses a static permittivity of 12.3. Of two sites it is on the one that is lowest at a charge of +1, by 0.01 eV in PBEsol. Its other charges were started only there, and on another site its levels may differ.", "VASP then ran DD-RSH-CAM on five of the defect's structures and on the perfect cell, with the atoms held. Those are the states that were stable in r²SCAN or might become so, and the hybrid hasn't tested any other charge. The valence-band top is the perfect cell's highest level, moved by r²SCAN's step from its k-point to the true top, and the gap of 1.6 eV is DD-RSH-CAM's by our DFT code. These values leave out spin–orbit coupling, which narrows the ground state's gap by 0.18 eV. DD-RSH-CAM's share of exact exchange falls from 100% at short range to 9% at long range, which is the inverse of the crystal's electronic permittivity, and is half way between at 0.4 Å. Our DFT code then ran each of VASP's DD-RSH-CAM supercells again, with its own PAW files, starting from VASP's spins, and sought no other spin. The hybrid's energies and forces, the potentials for its size corrections and the perfect cell's levels are all our DFT code's. VASP's runs give only the shapes and heights of the defect's orbitals, which decide whether a state counts, and the atoms' shares of the spin.", "As the Fermi level rises through the gap, the defect's charge goes from +1 to −1. (+1/−1) lies 1.36 eV above the valence-band top and 0.26 eV below the conduction-band bottom. It takes more than one electron at once, but there the charge 0 lies 0.01 eV higher, so near that a negative U isn't shown.", "Counting from the valence-band top, the study from r²SCAN+rVV10's energies, in HSE06's gap of 1.6 eV, has (+1/0) at 1.29 eV; (0/−1) at 1.30 eV. That puts (+1/0) 0.31 eV and (0/−1) 0.30 eV below HSE06's conduction-band bottom.", "At a charge of +1, it has 4 Sb at 2.62 Å, where Al had 4 Sb at 2.67 Å. At a charge of −1, it has 3 Sb at 2.65 Å and 3 Al at 3.01 to 3.20 Å, where Al had 4 Sb at 2.67 Å (of which 1 Sb is now 4.02 Å away), and lies 1.7 Å off the site."]}, "run_times": {"this_property": ["Our DFT code, r²SCAN DFPT permittivity and Born charges with their ground state (10 atoms, 80 k-points, 280-point k-mesh for the density and further k-points of its own for the field's response): 1.8 min on 16 vCPUs (AMD EPYC).", "Our DFT code, RPA@r²SCAN dielectric matrix at one q-point with its ground state (10 atoms, 4 k-points, 1,260 empty bands, 150 eV screening cutoff): 37 s on 16 vCPUs (AMD EPYC).", "Our DFT code, DD-RSH-CAM single point (10 atoms, 64 k-points): 1.8 min on 16 vCPUs (AMD EPYC).", "Our DFT code, DD-RSH-CAM's screened stand-in single point with band energies (10 atoms, 64 k-points, bands at 3 k-points): 2.9 min on 16 vCPUs (AMD EPYC).", "Our DFT code, r²SCAN single point, 2 runs (10 atoms): 10 s (25 k-points) and 25 s (120 k-points) on 4 vCPUs (Intel Xeon).", "Our DFT code, r²SCAN single point with band energies, 5 runs (10 atoms): from 6 s (25 k-points, bands at 7 k-points) to 62 s (25 k-points, bands at 63 k-points) on 4 vCPUs, summing to 1.8 min.", "Our DFT code, HSE06 single point with band energies (10 atoms, 64 k-points, bands at 3 k-points): 3.0 min on 16 vCPUs (AMD EPYC).", "Our DFT code, r²SCAN DFPT Γ-point phonons, permittivity and Born charges with their ground state (10 atoms, 80 k-points, 280-point k-mesh for the density and further k-points of its own for the field's response): 2.2 min on 16 vCPUs (AMD EPYC).", "pydefect, finite-size charge corrections, 29 runs: 2 to 4 s each on 4 vCPUs, summing to 78 s.", "Our DFT code, DD-RSH-CAM single point of a supercell, 6 runs (50 atoms, 1 k-point): from 2.0 min to 7.8 min (spin-polarised) on 4 vCPUs (Intel Xeon), summing to 25 min.", "Its runs, timed or not, include those on the perfect crystal, and the semilocal search for the defect's structures."]}}